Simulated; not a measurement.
{"formula": "Cs2MnAuCl6", "space_group": "I4/mmm", "property": "band gap", "method": {"name": "HSE06, without phonons or spin–orbit coupling, but for the values that name the coupling", "program": "dft", "known_error": "In our tests on 44 magnetic insulators of 3d metals, HSE06 missed the measured gap, mostly an edge of absorption, by 0.7 eV on average, and was usually too wide."}, "notes": ["The least direct gap is taken within one spin.", "HSE06's band edges were sought on its k-mesh, at points where the ground state's bands lie at or near their edges, and where its own levels pointed to a narrower gap. So a place that symmetry doesn't fix is usually taken from those bands, and is only rough.", "HSE06 can hold up moments and open a false gap in a compound that is really a metal, as many with one d electron or a mixed valence are.", "That is with the moments along c, and is only an estimate, since a magnet's band edges may be other states in the two methods.", "Coordinates of k are in the reciprocal axes of the conventional cell.", "The remaining notes are on the crystal's structure and ground state.", "r²SCAN+U+rVV10 can choose the wrong magnetic order, or give one to a crystal that really has none."], "caution": "The crystal's structure or ground state is in some doubt; see the notes after the results.", "values": {"band_gap_eV": 1.14, "gap_type": "indirect", "valence_top_at": "near k = (0.27, 0, 0)", "conduction_bottom_at": "near k = (0.5, 0, 0)", "least_direct_gap_eV": 1.29, "least_direct_gap_at": "near k = (0.44, 0, 0)", "band_gap_with_spin_orbit_eV": 1.18, "sizes_of_the_largest_moments_within_atomic_spheres_μB": {"Mn": 4.28, "Au": 0.39}}, "structure": {"cell": {"a": 7.108, "c": 10.855}, "sites": [["Cs", "4d", 0, 0.5, 0.25], ["Mn", "2a", 0, 0, 0], ["Au", "2b", 0, 0, 0.5], ["Cl", "4e", 0, 0, 0.2179], ["Cl", "8h", 0.2554, 0.2554, 0]], "relaxed_in": "r²SCAN+U+rVV10 (U = 1.7 eV on Mn)", "starting_structure": "a calculated one from the Alexandria database"}, "ground_state": {"method": "r²SCAN+U+rVV10", "program": "dft", "energy_above_hull_meV_per_atom": 50, "band_gap_eV": 0.53, "band_gap_with_spin_orbit_eV": 0.57, "magnetic_order": "ferrimagnetic"}, "notes_on_the_results": {"notes": ["At their nearest, the two edges' k-points lie 0.20 Å⁻¹ apart.", "Both edges belong to the majority spin.", "The gap with spin–orbit coupling is HSE06's, plus the 0.04 eV that the coupling adds to the gap in r²SCAN+U+rVV10 on this structure.", "The remaining notes are on the crystal's structure and ground state.", "The crystal's relaxation moved far from the starting structure."]}, "run_times": {"this_property": ["HSE06 single point with band energies (10 atoms, 3×3×3 k-mesh, bands at 7 k-points, spin-polarised): 41 s on 16 vCPUs (Intel Xeon)."]}}